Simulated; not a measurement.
{"formula": "Ca2Sb", "space_group": "I4/mmm", "property": "point defect", "of": {"defect": "Ca vacancy", "site": ["Ca", "4c", 0, 0.5, 0]}, "method": {"name": "r²SCAN+rVV10 supercell at one k-point, searched from several starting structures in PBEsol, corrected for its size, and set against HSE06's band edges", "program": "VASP 6.6.1, with our DFT code for the band edges and the permittivity, and pydefect 0.10.1 for the correction", "known_error": "This sort of defect wasn't checked systematically, but donors' levels deeper than 0.1 eV were 0.4 eV from measured ones on average, and anion vacancies' 0.6 eV; formation energies were 0.5 eV off for Schottky and Frenkel pairs, nearly all in halides, and a like calculation of neutral oxygen vacancies was 0.8 eV off; those tests had no host whose gap r²SCAN closes."}, "notes": ["Two or more of the vacancy's holes can bond the anions around it in many ways, and the search began from few of those. In our tests on cations' vacancies a wider one lowered some states by over 1 eV, and changed the stable charges of 25 of 38, mostly by adding a positive one low in the gap. So at the charges that hold that many holes the energy may be too high, and a stable charge or a level may be missing or wrong.", "Each charge's spin was chosen at a k-point that splits degenerate levels, and in PBEsol unless another came close there, so a higher one may be the true one."], "caution": "Some of these results are doubtful; see the notes after them.", "values": {"host_band_gap_eV": 0.43, "stable_charges": [0], "further_charges_may_be_stable": true, "transition_levels": [], "formation_energy_with_fermi_level_at_valence_band_top_eV": {"0": 0.92}, "formation_energy_with_fermi_level_in_mid_gap_eV": 0.92, "growth_for_these_energies": {"favours_the_defect": "most", "chemical_potentials_from_elements_at_0_K_eV": {"Ca": -0.03}, "in_equilibrium_with": ["solid Ca₅Sb₃ from the Materials Project"]}, "opposite_growth": {"chemical_potentials_from_elements_at_0_K_eV": {"Ca": 0.0}, "in_equilibrium_with": ["elemental Ca"], "adds_to_formation_energy_eV": 0.03}, "unpaired_electrons": {"0": 2}}, "structure": {"cell": {"a": 4.74, "c": 16.645}, "sites": [["Ca", "4c", 0, 0.5, 0], ["Ca", "4e", 0, 0, 0.1752], ["Sb", "4e", 0, 0, 0.3644]], "relaxed_in": "r²SCAN+rVV10", "starting_structure": "a calculated one from the Materials Project"}, "ground_state": {"method": "r²SCAN+rVV10", "program": "our DFT code", "energy_above_hull_meV_per_atom": 0, "magnetic_order": "none"}, "notes_on_the_results": {"notes": ["Charges from +2 to −2 were calculated, in a supercell of 48 atoms whose images lie 9.5 Å apart. There, at one mean-value k-point, away from Γ, VASP relaxed twelve defect structures with PBEsol, and then, with r²SCAN+rVV10, the best at each charge that the defect held. A relaxation stops, often at its first step in the second functional, once it is predicted to gain under 4 meV more in the first or 8 meV in the second, and that gain is counted. One that runs out of steps may have up to 50 meV left. The size correction (after Kumagai and Oba) uses a static permittivity of 17 to 20 by axis, from our DFT code's perturbation theory with r²SCAN. That functional gives this crystal a direct gap of only 0.19 eV, so the permittivity is a rough one, from a coarse k-mesh that avoids the points of high symmetry. Of two sites it is on the one that is lowest at a charge of 0, by 1.03 eV in PBEsol. Its other charges were started only there, and on another site its levels may differ.", "Aligned by the mean electrostatic potential, HSE06's valence-band top lies 0.19 eV below r²SCAN+rVV10's, and its conduction-band bottom 0.17 eV above r²SCAN+rVV10's, whose gap is 0.08 eV with the supercell's settings. Spin–orbit coupling is left out, and may narrow that gap by up to a few tenths of an eV. Unless it is said below, a deep level stays put while those edges move, so its depth changes by that edge's shift.", "The defect is neutral at every Fermi level, with no level in the gap. No positive state was found to be stable in the gap (though the crossing (+2/0) lies only 0.45 eV inside the valence band). No negative state was found to be stable in the gap (though the crossing (0/−2) lies only 0.18 eV inside the conduction band).", "At a charge of 0, with two unpaired electrons, its 4 nearest Sb (at first 3.27 Å away) move about 0.05 Å outwards, and its 8 nearest Ca (at first 3.35 to 3.76 Å away) move by up to 0.2 Å inwards.", "These numbers aren't settled, and are only for information. With the Fermi level at the valence-band top, the formation energy came out at 1.81 eV at a charge of +2 and 2.14 eV at −2.", "The remaining notes are on the crystal's structure and ground state.", "In r²SCAN+rVV10, a gap as narrow as this crystal's is often half the real one, or less."]}, "run_times": {"this_property": ["Our DFT code, r²SCAN single point, 2 runs (6 atoms): 4 s (75 k-points) and 7 s (243 k-points) on 4 vCPUs (AMD EPYC).", "Our DFT code, r²SCAN single point with band energies, 2 runs (6 atoms, 147 k-points): 8 s (bands at 10 k-points) and 9 s (bands at 67 k-points) on 4 vCPUs (AMD EPYC).", "Our DFT code, HSE06 single point with band energies, 2 runs (6 atoms, 72 k-points): 44 s (bands at 2 k-points) and 61 s (bands at 3 k-points) on 16 vCPUs (Intel Xeon).", "Our DFT code, r²SCAN single point with band energies (6 atoms, 147 k-points, bands at 4 k-points): 11 s on 4 vCPUs (Intel Xeon).", "Our DFT code, r²SCAN DFPT permittivity and Born charges with their ground state (6 atoms, 75 k-points): 7.8 min on 4 vCPUs (Intel Xeon).", "Our DFT code, r²SCAN DFPT Γ-point phonons with their ground state (6 atoms, 75 k-points): 21 min on 4 vCPUs (Intel Xeon).", "pydefect, finite-size charge corrections, 11 runs: 2 to 3 s each on 4 vCPUs (AMD EPYC), summing to 26 s.", "Its runs, timed or not, include those on the perfect crystal, and any on an element, but not those behind its hull of competing phases."]}}